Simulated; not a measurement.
{"formula": "La6CoZn2", "space_group": "P-62m", "property": "plasma frequency and Fermi velocity", "method": {"name": "r²SCAN", "program": "The DFT code and BoltzTraP2 26.3.1", "known_error": "In our tests on 28 metals, its plasma frequencies missed the measured ones by 13% in the median and were mostly too high, most of all in the magnets Fe and FeSn, at 1.7 and 2.6 times the measured."}, "notes": ["BoltzTraP2 interpolated the bands from 486 irreducible k-points. The sums over the Fermi surface are at 300 K, without spin–orbit coupling. The plasma frequency is Drude's, unscreened. All electrons are taken to have one mean free path λ, which isn't calculated. Correlations that make electrons heavier are left out.", "The remaining notes are on the crystal's structure and ground state.", "r²SCAN puts the magnetic metals Cr, Fe and Co too low in energy beside many of their compounds, so one that has been made can seem unstable, most of all where that element is among its competing phases."], "values": {"plasma_frequency_eV": 2.53, "rms_fermi_velocity_1e5_m_per_s": 2.48, "resistivity_times_mean_free_path_1e-16_ohm_m2": 20.7, "lowest_plasma_frequency_eV": 2.08, "highest_plasma_frequency_eV": 3.25, "resistivity_times_mean_free_path_along_best_axis_1e-16_ohm_m2": 12.1, "resistivity_times_mean_free_path_along_worst_axis_1e-16_ohm_m2": 32.2}, "structure": {"cell": {"a": 8.765, "c": 3.829}, "sites": [["La", "3f", 0.4114, 0, 0], ["La", "3g", 0.7693, 0, 0.5], ["Co", "1a", 0, 0, 0], ["Zn", "2d", "1/3", "2/3", 0.5]], "relaxed_in": "r²SCAN", "starting_structure": "a calculated one from the Alexandria database"}, "ground_state": {"method": "r²SCAN", "program": "dft", "energy_above_hull_meV_per_atom": 53, "magnetic_order": "none"}, "notes_on_the_results": {"notes": ["The plasma frequency is 2.08 eV in the ab plane and 3.25 along c, with a root mean square of 2.53. On their own k-mesh, these sums have 1.13 states per eV and atom at the Fermi level.", "The resistivity times λ is 32.2 × 10⁻¹⁶ Ω m² in the ab plane and 12.1 along c, with a harmonic mean of 20.7."]}, "run_times": {"this_property": ["r²SCAN single point with band energies (9 atoms, 250 k-points, bands at 42 k-points): 42 s on 4 vCPUs (AMD EPYC).", "r²SCAN single point with band energies, 6 runs (9 atoms, 250 k-points): from 17 s (bands at 90 k-points) to 35 s (bands at 320 k-points) on 16 vCPUs, summing to 2.8 min.", "BoltzTraP2, band interpolation and Boltzmann transport, 4 runs (9 atoms): from 3 s (9 bands, 42 irreducible k-points) to 5 s (10 bands, 486 irreducible k-points) on 4 vCPUs (Intel Xeon), summing to 15 s.", "Together these used 48 vCPU-minutes."]}}